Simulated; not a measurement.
{"formula": "BiNiPoO6", "space_group": "P-31c", "property": "magnetic ground state among collinear orders", "method": {"name": "r²SCAN+U (U = 2.4 eV on Ni)", "program": "dft", "known_error": "On oxides and halides with a U in our tests, it told rightly whether a magnet has a net moment or is an antiferromagnet in 158 of 184, missed measured ordered moments by 0.3 μB on average, and gave an order to 10 of 11 that really have none."}, "notes": ["The moments are spins alone, and a site's is that within a sphere whose radius is about 0.4 of its atom's shortest bond.", "The values with spin–orbit coupling rest on a further run, with no atom moved and the spins started along c. All the others leave it out.", "Nearly all the compounds of Po from which the hull is built are copies of like elements' compounds, so a missing competing phase is likelier than usual."], "caution": "Some of these results are doubtful; see the notes after them.", "structure": {"cell": {"a": 5.3, "c": 9.565}, "sites": [["Bi", "2b", 0, 0, 0], ["Ni", "2c", "1/3", "2/3", 0.25], ["Po", "2d", "2/3", "1/3", 0.25], ["O", "12i", -0.0038, 0.3496, 0.6337]], "relaxed_in": "r²SCAN+U (U = 2.4 eV on Ni)", "starting_structure": "a guess, made by putting other elements into another crystal's structure, with its cell estimated from like compounds, by learned potentials and a fit to DFT's volumes"}, "values": {"magnetic_order": "antiferromagnetic", "kind_of_order_is_decided_in_this_method": true, "net_moment_μB_per_formula_unit": 0.0, "site_moments_μB": {"Ni": [1.63, -1.63], "O": 0.0}, "with_spin_orbit": {"sizes_of_spin_moments_μB": {"Ni": 1.63}}, "without_it_on_the_same_k_points": {"sizes_of_spin_moments_μB": {"Ni": 1.63}}, "list_of_orders_from_another_structure_or_filling": [{"order": "parallel spins", "energy_meV_per_magnetic_atom": 0}, {"order": "the ground state's order (spins opposed in none of the Ni–Ni pairs at 5.29 Å and all at 5.71 Å)", "energy_meV_per_magnetic_atom": 6.4}, {"order": "spins opposed in 2/3 of the Ni–Ni pairs at 5.29 Å and 2/3 at 5.71 Å", "energy_meV_per_magnetic_atom": 7.9}, {"order": "spins opposed in none of the Ni–Ni pairs at 5.29 Å and half at 5.71 Å", "energy_meV_per_magnetic_atom": 12.5}]}, "ground_state": {"method": "r²SCAN+U", "program": "dft", "energy_above_hull_meV_per_atom": 74}, "notes_on_the_results": {"notes": ["By their coarse meshes of k-points, the list's energies can be several meV off.", "The runs in the list of orders had another structure, spin state or filling of the orbitals than the ground state, so their energies don't measure the coupling of its spins.", "Spins are parallel out to 5.30 Å, and opposed in all of the Ni–Ni pairs at 5.68 Å and in all at 7.77 Å. The spins form alternating (001) layers, 4.8 Å apart.", "This is the lowest state found from seven collinear starts. The list's distances and energies, per Ni, are from rougher runs with fewer k-points, on the structure to which parallel spins first relaxed. With the two compared states relaxed and with the full k-points, this state lies 17.5 meV per Ni below parallel spins. The list leaves out further states, from +24 up.", "Parallel spins gain 22 meV per Ni by a distortion that changes the crystal's symmetry, to which an opposed order led, and the comparison allows for that.", "A distortion to a lower symmetry shifts atoms by up to 0.10 Å, which is averaged out in the structure that is given. Before that averaging, Ni has 6 O (3 at 2.01 and 3 at 2.06 Å).", "The electrons with a U may settle in several states, and this is the lowest that a search found in this cell.", "The crystal comes out as a metal with its U, which suits insulators: a U favours moments, and an order of charges or orbitals that would open a gap can be missed."]}}